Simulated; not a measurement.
{"formula": "K2Np3O8(SeO3)2", "space_group": "P-1", "property": "Bader charges", "method": {"name": "r²SCAN+U (U = 1 eV on Np), with Bader's analysis of the density", "program": "our DFT code", "known_error": "In our tests on over 100 crystals, our DFT code's and VASP's mean charges of an element differed by 0.01 e in the median, and by about 0.3 e at most, in perchlorates, where our DFT code's match a calculation with all the electrons."}, "notes": ["Sites are numbered by element in the order of the structure's list, and are given only where an element's atoms differ by 0.05 e or more.", "A Bader charge is not an oxidation state: in a salt it's usually smaller, and in an alloy it also counts how the atoms share the space.", "Our own script averages the atoms' charges, and gives any maximum of the density on a bond between two like atoms of a non-metal or metalloid to those atoms.", "The values leave out spin–orbit coupling.", "The remaining notes are on the crystal's structure and ground state.", "The ground state's moments on neptunium are the spins alone, without the orbital moments that spin–orbit coupling brings. The real moments on neptunium, and their order, may be quite different, or they may vanish.", "With spin–orbit coupling a gap in r²SCAN+U is usually too narrow, so it needn't be nearer the real one than the gap without.", "r²SCAN+U can choose the wrong magnetic order, or give one to a crystal that really has none."], "caution": "The crystal's structure or ground state is in some doubt; see the notes after the results.", "values": {"mean_charges_e": {"K": 0.9, "Np": 2.91, "Se": 2.09, "O": -1.05}, "charges_of_unlike_sites_e": {"O1": -1.17, "O2": -0.92, "O3": -1.15, "O4": -1.13, "O5": -1.18, "O6": -0.89, "O7": -0.92}, "mean_basin_volumes_Å3": {"K": 20.2, "Np": 14.2, "Se": 18.2, "O": 16.2}}, "structure": {"cell": {"a": 7.014, "b": 6.882, "c": 8.16, "alpha": 105.43, "beta": 102.3, "gamma": 101.13}, "sites": [["K", "2i", 0.289, 0.6221, 0.1559], ["Np", "1a", 0, 0, 0], ["Np", "2i", 0.4088, 0.8203, 0.7711], ["Se", "2i", 0.1604, 0.3152, 0.4434], ["O", "2i", 0.0452, 0.7267, 0.7305], ["O", "2i", 0.0515, 0.2195, 0.9242], ["O", "2i", 0.271, 0.571, 0.4808], ["O", "2i", 0.3128, 0.9705, 0.0134], ["O", "2i", 0.2841, 0.1883, 0.3104], ["O", "2i", 0.3875, 0.0287, 0.6847], ["O", "2i", 0.4258, 0.6051, 0.8513]], "relaxed_in": "r²SCAN+U (U = 1 eV on Np)", "starting_structure": "a guess, made by putting other elements into another crystal's structure, and relaxing or resizing it with learned potentials"}, "ground_state": {"method": "r²SCAN+U", "program": "our DFT code", "energy_above_hull_meV_per_atom": 0, "magnetic_order": "ferrimagnetic", "kind_of_order_is_decided_in_this_method": false}, "notes_on_the_results": {"notes": ["The basins leave out 3% of the cell, where the density is under 0.001 electrons per bohr³.", "The remaining notes are on the crystal's structure and ground state.", "The crystal's relaxation moved far from the starting structure.", "The magnetic order is undecided, since the lowest states are too close to rank with confidence."]}, "run_times": {"this_property": ["Our DFT code, r²SCAN+U single point with Bader charges (21 atoms, 120 k-points, spin-polarised): 3.8 min on 16 vCPUs (Intel Xeon)."]}}